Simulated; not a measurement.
{"formula": "Ba2Ag2NiO2Se2", "space_group": "I4/mmm", "property": "band gap", "method": {"name": "HSE06, without phonons or spin–orbit coupling", "program": "dft", "known_error": "In our tests on 44 magnetic insulators of 3d metals, HSE06 missed the measured gap, mostly an edge of absorption, by 0.7 eV on average, and was usually too wide."}, "notes": ["Whether the gap is direct is judged in the zone of the magnetic cell, which is twice as large as the crystal's primitive cell and folds its bands.", "HSE06 can hold up moments and open a false gap in a compound that is really a metal, as many with one d electron or a mixed valence are.", "The remaining notes are on the crystal's structure and ground state.", "r²SCAN can choose the wrong magnetic order, or give one to a crystal that really has none."], "structure": {"cell": {"a": 4.219, "c": 20.015}, "sites": [["Ag", "4d", 0, 0.5, 0.25], ["Ba", "4e", 0, 0, 0.4143], ["Ni", "2a", 0, 0, 0], ["O", "4c", 0, 0.5, 0], ["Se", "4e", 0, 0, 0.161]], "relaxed_in": "r²SCAN", "starting_structure": "a calculated one from the Open Quantum Materials Database"}, "values": {"band_gap_eV": 1.52, "gap_type": "direct", "least_direct_gap_eV": 1.52}, "ground_state": {"method": "r²SCAN", "program": "dft", "energy_above_hull_meV_per_atom": 62, "band_gap_eV": 0.53, "magnetic_order": "antiferromagnetic"}, "run_times": {"this_property": ["HSE06 single point with band energies (18 atoms, 20 k-points, bands at 1 k-point, spin-polarised): 3.2 min on 16 vCPUs (AMD EPYC)."]}}